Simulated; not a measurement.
{"formula": "CaV4O8", "space_group": "Cm", "property": "band gap", "method": {"name": "HSE06, without phonons or spin–orbit coupling", "program": "dft", "known_error": "In our tests on seven magnetic oxides of Ti or V, HSE06's gap was 0.9 to 2.2 eV wider than the measured one."}, "notes": ["Whether the gap is direct is judged in the zone of the magnetic cell, which is twice as large as the crystal's primitive cell and folds its bands.", "HSE06 can hold up moments and open a false gap in a compound that is really a metal, as many with one d electron or a mixed valence are.", "The remaining notes are on the crystal's structure and ground state.", "r²SCAN+U can choose the wrong magnetic order, or give one to a crystal that really has none."], "caution": "The crystal's structure or ground state is in some doubt; see the notes after the results.", "structure": {"cell": {"a": 13.372, "b": 3.05, "c": 9.627, "beta": 132.2}, "sites": [["Ca", "2a", 0, 0, 0], ["V", "2a", 0.0711, 0, 0.7315], ["V", "2a", 0.2614, 0, 0.4063], ["V", "2a", 0.576, 0, 0.421], ["V", "2a", 0.7708, 0, 0.0886], ["O", "2a", 0.2099, 0, 0.5372], ["O", "2a", 0.2714, 0, 0.9575], ["O", "2a", 0.2433, 0, 0.1955], ["O", "2a", 0.5843, 0, 0.6204], ["O", "2a", 0.5657, 0, 0.8818], ["O", "2a", 0.6105, 0, 0.247], ["O", "2a", 0.8758, 0, 0.529], ["O", "2a", 0.9507, 0, 0.282]], "relaxed_in": "r²SCAN+U (U = 1 eV on V)", "starting_structure": "a calculated one from the Materials Project"}, "values": {"band_gap_eV": 1.29, "gap_type": "indirect", "least_direct_gap_eV": 1.45, "sizes_of_the_largest_moments_within_atomic_spheres_μB": {"V": 1.48, "O": 0.11}}, "ground_state": {"method": "r²SCAN+U", "program": "dft", "energy_above_hull_meV_per_atom": 99, "band_gap_eV": 0.37, "magnetic_order": "antiferromagnetic", "kind_of_order_is_decided_in_this_method": false}, "notes_on_the_results": {"notes": ["The remaining notes are on the crystal's structure and ground state.", "The crystal's relaxation moved far from the starting structure."]}, "run_times": {"this_property": ["HSE06 single point with band energies (26 atoms, 40 k-points, bands at 7 k-points, spin-polarised): 3.0 min on 16 vCPUs (AMD EPYC)."]}}